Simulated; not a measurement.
{"material": "amorphous Si₀.₇Zn₀.₃O₁.₇ on 3C-SiC", "family": "amorphous insulators on silicon, germanium and other cubic channels", "design": {"channel": "3C-SiC", "host": "Si", "guest": "Zn", "share": 0.3, "nitrogen": 0}, "what": "one periodic stack of amorphous Si₀.₇Zn₀.₃O₁.₇ and 3C-SiC(001), with two interfaces", "formula": "Zn11C60O81Si95", "method": "A stack is periodic, with two abrupt interfaces on 3C-SiC(001), and has no native oxide, interlayer, hydrogen or fixed charge. Both of the channel's faces end in Si. The insulator has just enough extra anions to take the electrons of the faces' cut bonds. The insulator was melted and quenched between the faces by the learned potential PET-MAD, with every mass set to 25 u, under restraints that keep the channel whole, its back bonds free of anions, the anions apart and the film unpolarised. Then r²SCAN relaxed it for up to about eight steps at one k-point, with the channel's inner planes held, and lined up the two sides by the potentials at their atoms. The insulator's edges are medians over 6 cells of the glass alone, which PET-MAD quenched and r²SCAN relaxed. They are from PBE0 with 1/ε∞ of exact exchange, in one snapshot of PET-MAD's zero-point and 300 K vibrations. The channel's edges are HSE06's at r²SCAN's lattice, with the valence edge raised as spin–orbit coupling raises r²SCAN's. The code is our DFT code, but for the channel's lattice and spin–orbit shift and the glass's ε∞, which are VASP's.", "check_against_measurements": {"summary": "This method failed its check, against internal photoemission from one group on 12 channels and photoemission from seven groups on silicon. Between channels, a change in the insulator's conduction edge over the channel's valence edge was 0.68 eV off (root mean square), where 0.5 was allowed and predicting no change gives 0.70. A change of insulator was 0.69 eV off for electrons, against 0.64, and 0.87 for holes, against 0.92. Without silica, both were about twice as far off as predicting no change. Against internal photoemission, the conduction edges of insulators other than silica lay 0.5 eV too low on silicon, on average, and 0.5 eV too high on germanium. Barriers for holes were 0.7 eV too high on average, and Al₂O₃'s and HfO₂'s on silicon 0.9 to 2.3 eV too high. Nine of the alloy channels weren't compared, SiGe among them. The channel's gap, which the barrier for electrons subtracts, is unchecked, as are the density, the permittivity and the bonds.", "properties": {}}, "caveats": ["The potential feels no long-range field, and it sets where the ions near the interface end up, and so the interface's dipole. Melting eight pairs again in r²SCAN moved their mean barriers by up to 0.7 eV, and the standard errors leave that out.", "A stack has a gap if r²SCAN gives it over 0.3 eV at its one k-point. The others are averaged in, and the mean is unsound if they are the majority.", "By our own rule, a cell is partly crystallised if its cations' strongest Bragg peak is over half a perfect crystal's. Glassy ones have 0.15 to 0.4 of it, and some lie between.", "The hybrid's gaps of these glasses can miss those of real films by about 2 eV either way. Silica's is 9.9 eV against a measured 8.9 (Afanas'ev and Stesmans, 2000)."], "against_photoemission": "This very pair wasn't compared. In the check's SiO₂ on 3C-SiC, the insulator's conduction edge over the channel's valence edge is within 0.1 eV of one group's measured value, and the barrier for holes is 1.09 eV above what follows from that group's gap of the insulator. This design may miss by another amount.", "this_stack": {"electron_barrier_ev": 2.286, "hole_barrier_ev": 3.093, "r2scan_gap_at_one_k_point_ev": 2.689}, "mean_of_all_stacks": {"electron_barrier_ev": 2.589, "hole_barrier_ev": 2.79, "percent_with_a_gap": 100.0}, "partly_crystallised": false, "strongest_bragg_peak_of_the_cations": 0.264, "mean_atom_of_the_channel_faces": {"bonds_to_insulator_anions": 2.0, "bonds_to_insulator_cations": 0.0, "bonds_along_the_face": 0.0, "share_with_under_four_bonds": 0.0}, "largest_force_left_ev_angstrom": 0.048, "quench_ps": 14.4, "structure_from_learned_potential": {"lattice_angstrom": [[8.708, 4.354, 0.0], [-4.354, 8.708, 0.0], [0.0, 0.0, 33.202]], "sites_fractional": [["Si", 0.986, 0.9944, 0.3906], ["Si", 0.2634, 0.108, 0.3978], ["Si", 0.1981, 0.3986, 0.392], ["Si", 0.4817, 0.4965, 0.3903], ["Si", 0.4152, 0.8064, 0.3906], ["Si", 0.7005, 0.8985, 0.3915], ["Si", 0.6263, 0.2004, 0.3963], ["Si", 0.9085, 0.3034, 0.3913], ["Si", 0.7653, 0.5828, 0.3944], ["Si", 0.1312, 0.7145, 0.3972], ["C", 0.2429, 0.2498, 0.3595], ["C", 0.3497, 0.9614, 0.3636], ["C", 0.4487, 0.6516, 0.3582], ["C", 0.5464, 0.3417, 0.3624], ["C", 0.6534, 0.0514, 0.3606], ["C", 0.7495, 0.7435, 0.3619], ["C", 0.8455, 0.4502, 0.3604], ["C", 0.9488, 0.1499, 0.3593], ["C", 0.0519, 0.8458, 0.3614], ["C", 0.1472, 0.5555, 0.3629], ["Si", 0.0979, 0.1996, 0.3267], ["Si", 0.2013, 0.9023, 0.3284], ["Si", 0.2972, 0.6011, 0.3274], ["Si", 0.3977, 0.2951, 0.3283], ["Si", 0.4994, 0.0053, 0.3289], ["Si", 0.6, 0.699, 0.327], ["Si", 0.6967, 0.3972, 0.3277], ["Si", 0.7997, 0.1003, 0.327], ["Si", 0.9012, 0.7948, 0.3286], ["Si", 0.9977, 0.5041, 0.3288], ["C", 0.15, 0.05, 0.2951], ["C", 0.45, 0.15, 0.2951], ["C", 0.35, 0.45, 0.2951], ["C", 0.65, 0.55, 0.2951], ["C", 0.55, 0.85, 0.2951], ["C", 0.85, 0.95, 0.2951], ["C", 0.75, 0.25, 0.2951], ["C", 0.05, 0.35, 0.2951], ["C", 0.95, 0.65, 0.2951], ["C", 0.25, 0.75, 0.2951], ["Si", 0.0, 0.0, 0.2623], ["Si", 0.3, 0.1, 0.2623], ["Si", 0.2, 0.4, 0.2623], ["Si", 0.5, 0.5, 0.2623], ["Si", 0.4, 0.8, 0.2623], ["Si", 0.7, 0.9, 0.2623], ["Si", 0.6, 0.2, 0.2623], ["Si", 0.9, 0.3, 0.2623], ["Si", 0.8, 0.6, 0.2623], ["Si", 0.1, 0.7, 0.2623], ["C", 0.25, 0.25, 0.2295], ["C", 0.35, 0.95, 0.2295], ["C", 0.45, 0.65, 0.2295], ["C", 0.55, 0.35, 0.2295], ["C", 0.65, 0.05, 0.2295], ["C", 0.75, 0.75, 0.2295], ["C", 0.85, 0.45, 0.2295], ["C", 0.95, 0.15, 0.2295], ["C", 0.05, 0.85, 0.2295], ["C", 0.15, 0.55, 0.2295], ["Si", 0.1, 0.2, 0.1967], ["Si", 0.2, 0.9, 0.1967], ["Si", 0.3, 0.6, 0.1967], ["Si", 0.4, 0.3, 0.1967], ["Si", 0.5, 1.0, 0.1967], ["Si", 0.6, 0.7, 0.1967], ["Si", 0.7, 0.4, 0.1967], ["Si", 0.8, 0.1, 0.1967], ["Si", 0.9, 0.8, 0.1967], ["Si", 1.0, 0.5, 0.1967], ["C", 0.15, 0.05, 0.1639], ["C", 0.45, 0.15, 0.1639], ["C", 0.35, 0.45, 0.1639], ["C", 0.65, 0.55, 0.1639], ["C", 0.55, 0.85, 0.1639], ["C", 0.85, 0.95, 0.1639], ["C", 0.75, 0.25, 0.1639], ["C", 0.05, 0.35, 0.1639], ["C", 0.95, 0.65, 0.1639], ["C", 0.25, 0.75, 0.1639], ["Si", 0.0, 0.0, 0.1311], ["Si", 0.3, 0.1, 0.1311], ["Si", 0.2, 0.4, 0.1311], ["Si", 0.5, 0.5, 0.1311], ["Si", 0.4, 0.8, 0.1311], ["Si", 0.7, 0.9, 0.1311], ["Si", 0.6, 0.2, 0.1311], ["Si", 0.9, 0.3, 0.1311], ["Si", 0.8, 0.6, 0.1311], ["Si", 0.1, 0.7, 0.1311], ["C", 0.25, 0.25, 0.0984], ["C", 0.35, 0.95, 0.0984], ["C", 0.45, 0.65, 0.0984], ["C", 0.55, 0.35, 0.0984], ["C", 0.65, 0.05, 0.0984], ["C", 0.75, 0.75, 0.0984], ["C", 0.85, 0.45, 0.0984], ["C", 0.95, 0.15, 0.0984], ["C", 0.05, 0.85, 0.0984], ["C", 0.15, 0.55, 0.0984], ["Si", 0.103, 0.2025, 0.0644], ["Si", 0.1994, 0.9029, 0.0675], ["Si", 0.2988, 0.6001, 0.0661], ["Si", 0.3985, 0.3021, 0.064], ["Si", 0.4996, 0.0009, 0.0682], ["Si", 0.6001, 0.6981, 0.0661], ["Si", 0.6997, 0.4004, 0.0629], ["Si", 0.8011, 0.1016, 0.0662], ["Si", 0.8973, 0.7982, 0.0667], ["Si", 0.9959, 0.4987, 0.0637], ["C", 0.1542, 0.0494, 0.0333], ["C", 0.4492, 0.1442, 0.0349], ["C", 0.3466, 0.4565, 0.0291], ["C", 0.6445, 0.5512, 0.0286], ["C", 0.5505, 0.8526, 0.037], ["C", 0.8511, 0.9493, 0.0359], ["C", 0.7531, 0.2486, 0.0296], ["C", 0.0517, 0.3498, 0.0281], ["C", 0.938, 0.6502, 0.0316], ["C", 0.2451, 0.7529, 0.0362], ["Si", 0.0029, 0.9895, 0.0042], ["Si", 0.3093, 0.0807, 0.0003], ["Si", 0.1886, 0.4381, 0.9947], ["Si", 0.4861, 0.5295, 0.9951], ["Si", 0.397, 0.8087, 0.0076], ["Si", 0.6988, 0.9042, 0.0052], ["Si", 0.5998, 0.1763, 0.0019], ["Si", 0.913, 0.2694, 0.9955], ["Si", 0.7832, 0.6221, 0.9945], ["Si", 0.0913, 0.7155, 0.0043], ["O", 0.0142, 0.2382, 0.7507], ["O", 0.2695, 0.3092, 0.5288], ["O", 0.0406, 0.1369, 0.5819], ["Zn", 0.3387, 0.6507, 0.5048], ["Si", 0.1055, 0.6589, 0.7946], ["Zn", 0.5872, 0.8627, 0.7724], ["O", 0.6534, 0.9884, 0.4916], ["O", 0.2024, 0.614, 0.7564], ["Si", 0.9011, 0.1955, 0.7829], ["O", 0.1304, 0.0491, 0.5104], ["O", 0.8962, 0.4746, 0.8807], ["O", 0.9051, 0.032, 0.7948], ["Si", 0.9978, 0.7916, 0.6413], ["Si", 0.647, 0.1631, 0.7255], ["O", 0.5684, 0.0742, 0.8906], ["O", 0.3193, 0.0073, 0.567], ["O", 0.4417, 0.5015, 0.5018], ["Zn", 0.1168, 0.5814, 0.5935], ["O", 0.7679, 0.5485, 0.9499], ["O", 0.399, 0.8714, 0.8549], ["O", 0.3515, 0.938, 0.6424], ["O", 0.5627, 0.0369, 0.6032], ["O", 0.9561, 0.1186, 0.9775], ["O", 0.903, 0.6691, 0.6623], ["Si", 0.9951, 0.1108, 0.537], ["O", 0.5238, 0.2352, 0.508], ["O", 0.689, 0.3265, 0.9031], ["Si", 0.5639, 0.2374, 0.8829], ["Si", 0.4006, 0.0474, 0.6083], ["Si", 0.3929, 0.3709, 0.6148], ["O", 0.2098, 0.6978, 0.831], ["O", 0.8441, 0.9472, 0.4149], ["O", 0.6721, 0.6807, 0.6189], ["O", 0.9093, 0.3437, 0.9522], ["O", 0.129, 0.5849, 0.9777], ["O", 0.6917, 0.7985, 0.5483], ["Si", 0.9274, 0.4224, 0.5296], ["Si", 0.8109, 0.9507, 0.685], ["Si", 0.2727, 0.8857, 0.6824], ["O", 0.4524, 0.602, 0.8545], ["O", 0.5493, 0.1352, 0.4347], ["O", 0.8492, 0.576, 0.4356], ["Si", 0.5399, 0.4536, 0.6959], ["O", 0.558, 0.8483, 0.4152], ["Si", 0.7656, 0.8928, 0.5144], ["O", 0.4153, 0.2913, 0.8972], ["O", 0.2529, 0.0086, 0.7131], ["O", 0.3005, 0.2009, 0.4364], ["O", 0.4463, 0.6859, 0.9791], ["O", 0.2444, 0.7981, 0.5187], ["O", 0.2999, 0.1708, 0.9609], ["O", 0.3389, 0.4581, 0.4147], ["O", 0.7463, 0.2167, 0.7628], ["Zn", 0.5727, 0.4762, 0.8296], ["O", 0.0523, 0.3507, 0.4161], ["O", 0.7678, 0.4563, 0.5351], ["O", 0.3564, 0.2067, 0.6202], ["Si", 0.3711, 0.7273, 0.8326], ["O", 0.6161, 0.5439, 0.4152], ["O", 0.8976, 0.9299, 0.6434], ["O", 0.6748, 0.5492, 0.6905], ["O", 0.8724, 0.0027, 0.533], ["O", 0.3636, 0.7658, 0.7053], ["Zn", 0.5202, 0.6429, 0.9133], ["O", 0.746, 0.5166, 0.8139], ["Si", 0.8848, 0.4564, 0.8313], ["Zn", 0.6453, 0.8706, 0.6012], ["Zn", 0.714, 0.6038, 0.5655], ["Si", 0.9367, 0.6563, 0.4688], ["O", 0.7443, 0.7751, 0.9784], ["O", 0.6272, 0.9473, 0.8263], ["O", 0.4811, 0.3901, 0.5736], ["O", 0.0119, 0.5352, 0.8097], ["Zn", 0.1898, 0.2254, 0.4816], ["Zn", 0.6023, 0.1242, 0.8032], ["O", 0.1201, 0.0374, 0.4167], ["O", 0.048, 0.8526, 0.9788], ["O", 0.0096, 0.4364, 0.5714], ["O", 0.352, 0.9344, 0.9798], ["Si", 0.4306, 0.3595, 0.5268], ["O", 0.442, 0.5238, 0.7301], ["O", 0.8496, 0.7816, 0.4873], ["O", 0.1307, 0.8111, 0.6695], ["O", 0.6527, 0.0369, 0.9793], ["O", 0.7717, 0.2574, 0.4166], ["O", 0.6075, 0.8061, 0.9004], ["O", 0.732, 0.0963, 0.6884], ["O", 0.6978, 0.8258, 0.6844], ["Si", 0.3856, 0.3111, 0.9444], ["O", 0.2419, 0.3965, 0.9507], ["O", 0.9675, 0.262, 0.5124], ["O", 0.0378, 0.7504, 0.5964], ["O", 0.9031, 0.291, 0.8226], ["O", 0.284, 0.7554, 0.4168], ["Si", 0.8976, 0.8882, 0.7686], ["O", 0.5517, 0.0527, 0.7489], ["Zn", 0.1511, 0.2918, 0.5812], ["Si", 0.8142, 0.4219, 0.9198], ["Si", 0.5288, 0.0943, 0.482], ["O", 0.5337, 0.2711, 0.9685], ["O", 0.9248, 0.9457, 0.7215], ["Si", 0.7361, 0.6746, 0.6645], ["O", 0.47, 0.4399, 0.6523], ["O", 0.7641, 0.7991, 0.7668], ["O", 0.0284, 0.798, 0.782], ["O", 0.2444, 0.444, 0.6105], ["O", 0.0594, 0.7152, 0.4411], ["O", 0.4259, 0.7334, 0.7832], ["O", 0.5623, 0.2768, 0.8351], ["Si", 0.3537, 0.6585, 0.742], ["Si", 0.2727, 0.9593, 0.5227], ["O", 0.4819, 0.4819, 0.9472], ["Zn", 0.1107, 0.1061, 0.7276], ["Si", 0.5559, 0.9212, 0.87], ["O", 0.3878, 0.0077, 0.4899], ["O", 0.5702, 0.2995, 0.7107], ["O", 0.9953, 0.5412, 0.4996]]}, "structure_after_r2scan": {"lattice_angstrom": [[8.708, 4.354, 0.0], [-4.354, 8.708, 0.0], [0.0, 0.0, 33.202]], "sites_fractional": [["Si", 0.9892, 0.9951, 0.3907], ["Si", 0.2687, 0.1028, 0.3961], ["Si", 0.1988, 0.4001, 0.3912], ["Si", 0.4825, 0.4948, 0.3901], ["Si", 0.4173, 0.8062, 0.3897], ["Si", 0.7026, 0.898, 0.3915], ["Si", 0.6318, 0.1978, 0.398], ["Si", 0.912, 0.3046, 0.3906], ["Si", 0.766, 0.5848, 0.3949], ["Si", 0.1355, 0.712, 0.3955], ["C", 0.2441, 0.249, 0.3596], ["C", 0.3515, 0.96, 0.3623], ["C", 0.4499, 0.6502, 0.3581], ["C", 0.5476, 0.3389, 0.3632], ["C", 0.6542, 0.0515, 0.3612], ["C", 0.7501, 0.7434, 0.3618], ["C", 0.8477, 0.4527, 0.3608], ["C", 0.9501, 0.1497, 0.3592], ["C", 0.0529, 0.8456, 0.3614], ["C", 0.1505, 0.5556, 0.3616], ["Si", 0.0988, 0.1996, 0.3268], ["Si", 0.2019, 0.9018, 0.3282], ["Si", 0.2991, 0.6012, 0.327], ["Si", 0.3987, 0.2945, 0.3286], ["Si", 0.5008, 0.0054, 0.3287], ["Si", 0.6008, 0.6986, 0.327], ["Si", 0.6979, 0.3972, 0.3283], ["Si", 0.8004, 0.1007, 0.3272], ["Si", 0.9017, 0.795, 0.3287], ["Si", 0.9989, 0.5045, 0.3285], ["C", 0.15, 0.05, 0.2951], ["C", 0.45, 0.15, 0.2951], ["C", 0.35, 0.45, 0.2951], ["C", 0.65, 0.55, 0.2951], ["C", 0.55, 0.85, 0.2951], ["C", 0.85, 0.95, 0.2951], ["C", 0.75, 0.25, 0.2951], ["C", 0.05, 0.35, 0.2951], ["C", 0.95, 0.65, 0.2951], ["C", 0.25, 0.75, 0.2951], ["Si", 0.0, 0.0, 0.2623], ["Si", 0.3, 0.1, 0.2623], ["Si", 0.2, 0.4, 0.2623], ["Si", 0.5, 0.5, 0.2623], ["Si", 0.4, 0.8, 0.2623], ["Si", 0.7, 0.9, 0.2623], ["Si", 0.6, 0.2, 0.2623], ["Si", 0.9, 0.3, 0.2623], ["Si", 0.8, 0.6, 0.2623], ["Si", 0.1, 0.7, 0.2623], ["C", 0.25, 0.25, 0.2295], ["C", 0.35, 0.95, 0.2295], ["C", 0.45, 0.65, 0.2295], ["C", 0.55, 0.35, 0.2295], ["C", 0.65, 0.05, 0.2295], ["C", 0.75, 0.75, 0.2295], ["C", 0.85, 0.45, 0.2295], ["C", 0.95, 0.15, 0.2295], ["C", 0.05, 0.85, 0.2295], ["C", 0.15, 0.55, 0.2295], ["Si", 0.1, 0.2, 0.1967], ["Si", 0.2, 0.9, 0.1967], ["Si", 0.3, 0.6, 0.1967], ["Si", 0.4, 0.3, 0.1967], ["Si", 0.5, 1.0, 0.1967], ["Si", 0.6, 0.7, 0.1967], ["Si", 0.7, 0.4, 0.1967], ["Si", 0.8, 0.1, 0.1967], ["Si", 0.9, 0.8, 0.1967], ["Si", 1.0, 0.5, 0.1967], ["C", 0.15, 0.05, 0.1639], ["C", 0.45, 0.15, 0.1639], ["C", 0.35, 0.45, 0.1639], ["C", 0.65, 0.55, 0.1639], ["C", 0.55, 0.85, 0.1639], ["C", 0.85, 0.95, 0.1639], ["C", 0.75, 0.25, 0.1639], ["C", 0.05, 0.35, 0.1639], ["C", 0.95, 0.65, 0.1639], ["C", 0.25, 0.75, 0.1639], ["Si", 0.0, 0.0, 0.1311], ["Si", 0.3, 0.1, 0.1311], ["Si", 0.2, 0.4, 0.1311], ["Si", 0.5, 0.5, 0.1311], ["Si", 0.4, 0.8, 0.1311], ["Si", 0.7, 0.9, 0.1311], ["Si", 0.6, 0.2, 0.1311], ["Si", 0.9, 0.3, 0.1311], ["Si", 0.8, 0.6, 0.1311], ["Si", 0.1, 0.7, 0.1311], ["C", 0.25, 0.25, 0.0984], ["C", 0.35, 0.95, 0.0984], ["C", 0.45, 0.65, 0.0984], ["C", 0.55, 0.35, 0.0984], ["C", 0.65, 0.05, 0.0984], ["C", 0.75, 0.75, 0.0984], ["C", 0.85, 0.45, 0.0984], ["C", 0.95, 0.15, 0.0984], ["C", 0.05, 0.85, 0.0984], ["C", 0.15, 0.55, 0.0984], ["Si", 0.1035, 0.2018, 0.0642], ["Si", 0.2003, 0.9026, 0.0671], ["Si", 0.299, 0.6001, 0.066], ["Si", 0.3993, 0.3016, 0.0639], ["Si", 0.4996, 0.0016, 0.068], ["Si", 0.6003, 0.6985, 0.066], ["Si", 0.7003, 0.3996, 0.0631], ["Si", 0.8015, 0.101, 0.0662], ["Si", 0.8978, 0.798, 0.0666], ["Si", 0.9972, 0.4984, 0.0637], ["C", 0.1558, 0.0497, 0.0329], ["C", 0.4508, 0.1453, 0.0343], ["C", 0.3474, 0.4563, 0.0294], ["C", 0.6467, 0.55, 0.0287], ["C", 0.5506, 0.853, 0.0372], ["C", 0.8526, 0.9493, 0.036], ["C", 0.7539, 0.2479, 0.03], ["C", 0.0531, 0.3498, 0.0283], ["C", 0.9402, 0.6497, 0.0316], ["C", 0.2465, 0.7523, 0.0359], ["Si", 0.004, 0.9898, 0.004], ["Si", 0.3115, 0.0816, 0.9996], ["Si", 0.1911, 0.436, 0.9946], ["Si", 0.4873, 0.5291, 0.996], ["Si", 0.3985, 0.8088, 0.0072], ["Si", 0.7, 0.904, 0.0059], ["Si", 0.6026, 0.1762, 0.0015], ["Si", 0.9133, 0.2693, 0.9968], ["Si", 0.7863, 0.622, 0.9954], ["Si", 0.0932, 0.7144, 0.004], ["O", 0.0796, 0.2236, 0.758], ["O", 0.3405, 0.292, 0.5328], ["O", 0.0916, 0.1334, 0.587], ["Zn", 0.4168, 0.6436, 0.5145], ["Si", 0.1664, 0.6377, 0.7997], ["Zn", 0.6483, 0.8561, 0.7796], ["O", 0.7022, 0.9746, 0.4963], ["O", 0.2671, 0.5909, 0.7622], ["Si", 0.9652, 0.178, 0.7897], ["O", 0.1836, 0.0348, 0.5181], ["O", 0.9212, 0.4729, 0.8827], ["O", 0.9783, 0.0155, 0.8019], ["Si", 0.0646, 0.7736, 0.6469], ["Si", 0.7125, 0.1453, 0.7302], ["O", 0.5886, 0.0826, 0.8924], ["O", 0.3707, 0.9981, 0.5762], ["O", 0.5171, 0.4935, 0.5126], ["Zn", 0.1817, 0.5674, 0.5978], ["O", 0.7712, 0.5561, 0.9483], ["O", 0.4436, 0.8679, 0.8564], ["O", 0.4126, 0.9192, 0.65], ["O", 0.6193, 0.0226, 0.6099], ["O", 0.9576, 0.1203, 0.9779], ["O", 0.9666, 0.6489, 0.6653], ["Si", 0.0436, 0.0995, 0.5426], ["O", 0.5963, 0.228, 0.5137], ["O", 0.6961, 0.345, 0.8998], ["Si", 0.5729, 0.2437, 0.8827], ["Si", 0.4579, 0.0331, 0.6169], ["Si", 0.449, 0.3523, 0.6231], ["O", 0.2699, 0.675, 0.8361], ["O", 0.8472, 0.9456, 0.4148], ["O", 0.731, 0.669, 0.6247], ["O", 0.9055, 0.346, 0.9539], ["O", 0.1303, 0.5827, 0.9776], ["O", 0.7368, 0.7865, 0.5538], ["Si", 0.9756, 0.406, 0.5318], ["Si", 0.8791, 0.9335, 0.6913], ["Si", 0.3346, 0.864, 0.6898], ["O", 0.5189, 0.5998, 0.8593], ["O", 0.5828, 0.1259, 0.44], ["O", 0.8385, 0.5893, 0.438], ["Si", 0.6045, 0.4381, 0.7021], ["O", 0.559, 0.8483, 0.4149], ["Si", 0.814, 0.8812, 0.5202], ["O", 0.423, 0.2939, 0.8962], ["O", 0.3127, 0.9844, 0.7212], ["O", 0.3312, 0.1791, 0.4343], ["O", 0.4512, 0.6859, 0.9791], ["O", 0.317, 0.7891, 0.5258], ["O", 0.3099, 0.1709, 0.9598], ["O", 0.3401, 0.4542, 0.415], ["O", 0.8113, 0.1919, 0.7684], ["Zn", 0.6282, 0.4708, 0.8312], ["O", 0.0545, 0.3529, 0.4148], ["O", 0.8236, 0.4352, 0.5481], ["O", 0.4166, 0.1896, 0.631], ["Si", 0.4283, 0.7171, 0.8373], ["O", 0.6158, 0.5432, 0.415], ["O", 0.9678, 0.9129, 0.6501], ["O", 0.7399, 0.531, 0.6947], ["O", 0.9228, 0.9873, 0.5397], ["O", 0.4278, 0.7434, 0.711], ["Zn", 0.5663, 0.6444, 0.9193], ["O", 0.7993, 0.4894, 0.8104], ["Si", 0.9332, 0.4423, 0.8338], ["Zn", 0.6967, 0.855, 0.6078], ["Zn", 0.7704, 0.5955, 0.5708], ["Si", 0.9526, 0.6402, 0.4686], ["O", 0.7447, 0.7737, 0.9798], ["O", 0.6774, 0.95, 0.8321], ["O", 0.5411, 0.3664, 0.5823], ["O", 0.0665, 0.5192, 0.8148], ["Zn", 0.2788, 0.1939, 0.4864], ["Zn", 0.6502, 0.1233, 0.8071], ["O", 0.1241, 0.0401, 0.4163], ["O", 0.0489, 0.8521, 0.9789], ["O", 0.0915, 0.4375, 0.5652], ["O", 0.3524, 0.9341, 0.9795], ["Si", 0.5008, 0.346, 0.5346], ["O", 0.5127, 0.5073, 0.7378], ["O", 0.8956, 0.77, 0.4935], ["O", 0.1944, 0.7867, 0.6767], ["O", 0.6555, 0.0355, 0.9797], ["O", 0.7771, 0.2613, 0.4163], ["O", 0.6431, 0.8145, 0.9056], ["O", 0.7978, 0.0777, 0.6933], ["O", 0.7676, 0.8073, 0.691], ["Si", 0.3937, 0.3135, 0.9438], ["O", 0.2467, 0.3943, 0.9508], ["O", 0.0058, 0.2434, 0.5176], ["O", 0.1089, 0.7387, 0.602], ["O", 0.9594, 0.2758, 0.8289], ["O", 0.2851, 0.759, 0.4154], ["Si", 0.9629, 0.873, 0.7757], ["O", 0.6103, 0.0392, 0.7526], ["Zn", 0.2099, 0.282, 0.5819], ["Si", 0.8246, 0.4277, 0.9198], ["Si", 0.5846, 0.0878, 0.4873], ["O", 0.5444, 0.2675, 0.9661], ["O", 0.9883, 0.9308, 0.7285], ["Si", 0.8005, 0.6582, 0.6695], ["O", 0.5214, 0.4283, 0.6603], ["O", 0.8251, 0.7899, 0.7756], ["O", 0.0932, 0.7776, 0.786], ["O", 0.3009, 0.4237, 0.6157], ["O", 0.0698, 0.6943, 0.4394], ["O", 0.4862, 0.7213, 0.7884], ["O", 0.579, 0.2746, 0.8342], ["Si", 0.4183, 0.6394, 0.7484], ["Si", 0.3278, 0.9515, 0.5315], ["O", 0.4855, 0.4808, 0.9483], ["Zn", 0.1769, 0.0903, 0.7359], ["Si", 0.5937, 0.9258, 0.8743], ["O", 0.4367, 0.0175, 0.4991], ["O", 0.6403, 0.284, 0.7153], ["O", 0.0081, 0.5131, 0.4948]]}, "definitions": "The barrier for holes is the channel's valence edge less the insulator's, and that for electrons is the insulator's conduction edge less the channel's. By our own rule, the glass's valence edge passes over one filled level for every 20 anions, which in oxides usually puts it 0.2 to 0.7 eV under the highest, and with nitrogen can put it further. Its conduction edge passes over up to as many empty levels that are spread over fewer than ten atoms.", "run_times": ["r²SCAN and HSE06 on the channel's crystal in our DFT code (8 atoms): 9 s on 16 vCPUs (AMD EPYC).", "melt, quench and vibrations of the glass with PET-MAD, 6 runs (119 atoms): 2,493 to 3,565 s each on 4 vCPUs (AMD EPYC).", "r²SCAN relaxation of the glass in our DFT code, 6 runs (119 atoms): 314 to 859 s each on 16 vCPUs (AMD EPYC).", "levels of the glass in our DFT code, once with HSE06 and twice with dielectric-dependent PBE0, 6 runs (119 atoms): 268 to 503 s each on 16 vCPUs (AMD EPYC, Intel Xeon).", "melt and quench of the insulator on the channel with PET-MAD, 10 runs (247 atoms): 660 to 1,842 s each on 16 vCPUs (AMD EPYC, Intel Xeon).", "r²SCAN relaxation of the stack in our DFT code, 10 runs (247 atoms): 121 to 263 s each on 16 vCPUs (AMD EPYC, Intel Xeon)."]}